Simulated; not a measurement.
{"formula": "YbPtIn2", "space_group": "Cmcm", "property": "Bader charges", "method": {"name": "r²SCAN, with Bader's analysis of the density", "program": "our DFT code", "known_error": "In our tests on over 100 crystals, our DFT code's and VASP's mean charges of an element differed by 0.01 e in the median, and by about 0.3 e at most, in perchlorates, where our DFT code's match a calculation with all the electrons."}, "notes": ["A Bader charge is not an oxidation state: in a salt it's usually smaller, and in an alloy it also counts how the atoms share the space.", "Our own script averages the atoms' charges, and gives any maximum of the density on a bond between two like atoms of a non-metal or metalloid to those atoms.", "Electrons between the atoms, as in an electride, count as an atom's unless the density has a maximum there.", "The values leave out spin–orbit coupling.", "The remaining notes are on the crystal's structure and ground state.", "r²SCAN binds trivalent Yb too weakly, by about 0.6 eV for each Yb atom beyond its usual error, and divalent YbCl₂ by 0.4, in our tests against measurement. It also puts Yb's filled 4f levels too high, which narrows the gap of a compound of divalent Yb or closes it."], "caution": "The crystal's structure or ground state is in some doubt; see the notes after the results.", "structure": {"cell": {"a": 4.386, "b": 10.348, "c": 7.849}, "sites": [["Yb", "4c", 0, 0.0685, 0.25], ["Pt", "4c", 0, 0.7816, 0.25], ["In", "8f", 0, 0.3582, 0.0513]], "relaxed_in": "r²SCAN", "starting_structure": "a calculated one from the Materials Project"}, "values": {"mean_charges_e": {"Yb": 1.41, "Pt": -1.6, "In": 0.1}, "mean_basin_volumes_Å3": {"Yb": 17.3, "Pt": 26.4, "In": 22.7}}, "ground_state": {"method": "r²SCAN", "program": "our DFT code", "energy_above_hull_meV_per_atom": 0, "magnetic_order": "none"}, "notes_on_the_results": {"notes": ["The remaining notes are on the crystal's structure and ground state.", "Spin–orbit coupling takes the ground state's density of states at the Fermi level from 0.75 to 1.59 per eV per atom. So large a change may come from a sharp peak, and is then unreliable."]}, "run_times": {"this_property": ["Our DFT code, r²SCAN single point with Bader charges (8 atoms, 540 k-points): 36 s on 4 vCPUs (AMD EPYC)."]}}